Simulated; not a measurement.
{"formula": "Ba3ThSe7", "space_group": "Imm2", "property": "the band gap in LAK, TASK, mTASK or HLE17, semilocal stand-ins for a hybrid", "method": {"name": "a meta-GGA made for gaps, starting from the crystal as relaxed in r²SCAN+rVV10", "program": "VASP 6.6.1", "settings": {"functional": "TASK"}, "run_in": "TASK", "in_general": "Each meta-GGA is self-consistent on the ground state's structure and magnetic order, without spin–orbit coupling. Against measured gaps, our mean signed errors for s–p semiconductors and for insulators over 4.5 eV were: TASK +0.1 and −0.5 eV, mTASK +0.4 and +0.5, LAK −0.2 and −2.4, HLE17 −0.3 and −1.7, and r²SCAN −0.6 and −2.5. All were low for oxides with empty d shells, and TASK averaged −0.7 in oxides and fluorides. VASP gives the levels, and our own scripts find the band edges. Any check in GPAW calls Libxc through a wrapper of our own for LAK and HLE17, and makes some of its PAW files afresh."}, "structure": {"cell": {"a": 5.825, "b": 12.484, "c": 9.534}, "sites": [["Ba", "2a", 0, 0, 0], ["Ba", "4d", 0, 0.2605, 0.2917], ["Th", "2b", 0, 0.5, 0.9072], ["Se", "2a", 0, 0, 0.3493], ["Se", "4c", 0.2955, 0, 0.699], ["Se", "4d", 0, 0.2664, 0.9479], ["Se", "4d", 0, 0.4046, 0.6113]], "relaxed_in": "r²SCAN+rVV10", "starting_structure": "a calculated one from the Materials Project"}, "values": {"band_gap_in_TASK_in_eV": 1.64, "excess_of_the_least_direct_gap_over_the_band_gap_in_TASK_in_eV": 0}, "notes_on_the_results": {"notes": ["Band gap in TASK, by VASP, on the structure that r²SCAN+rVV10 gave: 1.64 eV, direct, at a point near k = (0.5, 0, 0). Here k is in the reciprocal axes of the conventional cell.", "Band gap in r²SCAN+rVV10 itself, by our DFT code in the ground state: 1.18 eV, indirect, from a point near k = (0.51, 0, 0) to the zone-boundary point k = (0.5, 0.5, 0)."]}, "run_times": {"this_calculation": ["VASP, TASK ground state and band-edge search (11 atoms, 32 k-points): 3.7 min on 16 vCPUs (Intel Xeon)."]}}